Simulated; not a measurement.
{"fragment": "cyclo[C(CHCH3)CHCHCHCH]", "formula": "C7H8", "covered_by": "Si*, 16 in the cell, or 15.3 a nm²", "face": "δ-Ni₂Si(100)", "about": "Part of a network of reactions for the thermal atomic layer deposition of Ni2Si on itself. The slab was cut from the crystal at rev-vdW-DF2's lattice (a = 5.016, b = 3.715, c = 7.040 Å), and is 6.9 Å thick, with its lowest 44% of atoms held and Ni outermost. In rev-vdW-DF2 it had the lowest surface energy, by only 1 to 3%, of 57 endings of 9 low-index faces that aren't polar, each in its smallest cell, at chemical potentials midway between those of the film's equilibria with its two neighbouring solids. In rev-vdW-DF2's tests of this slab with Cl, CO and an adatom, a finer k-mesh than the energies' moved an energy of adsorption by up to 0.007 eV (0.5%), a wider cell (where the site was the same) by 0.009 eV (0.7%), and more held layers by 0.07 eV (5.0%), where the percentages are of those energies' mean size. The film is taken to be this form of the crystal, though it may grow in another, or be amorphous.", "method": "Plane-wave PAW DFT in our DFT code. rev-vdW-DF2 made the structures and vibrations, from starts that learned potentials proposed, and r²SCAN+rVV10, optB88-vdW and RPBE are single points on those structures. optB88-vdW is close kin to rev-vdW-DF2, so their agreement shows little. RPBE has no dispersion, so it binds large fragments too weakly, to the slab and to each other. A star marks what is adsorbed. Energies are electronic, with no zero-point energy unless they say so. PET-MAD ran with D3 dispersion. The slab is Ni48Si24, with its lowest 32 atoms held, in a cell of 1.05 nm² by 27.5 Å, with a dipole correction. Its k-mesh is 2×2 shifted for structures and 3×3 for energies, which are extrapolated from a Gaussian smearing of 0.2 eV. Each energy had a search for lower electronic states. rev-vdW-DF2's also tested for a magnet, and the other methods have spin only where it found one. In a bond or a structure the slab's atoms are marked (s) and the layer's (l), and z is from the slab's highest atom under the layer alone. Atoms count as bonded within 1.22 times the sum of their covalent radii plus 0.1 Å, and hollows of different stacking aren't told apart. Wavenumbers are with the slab held still, so by the reduced mass the stretch of a bond to one of its atoms is too low, by up to about half where that atom is much the lighter. The layer is held still too, so the stretch of a heavy atom's bond to one of its light atoms can be several times too low. The layer serves as the surface. Its atoms stay near their places in the lowest arrangement found in which all touch the slab, and none of the slab's moves by over about 1.8 Å. Each energy is taken against that layer alone. Whatever the equation names is added to the whole layer. Whether such a layer would form, or last at a process's temperature, isn't tested here.", "the_layer_alone_in_rev-vdW-DF2": {"copies_by_their_bonds": {"Si to 3 Ni and 2 Si": 5, "Si to 1 Ni": 4, "Si to 2 Ni": 3, "Si to 2 Ni and 1 Si": 2, "Si to 3 Ni and 3 Si": 1, "Si to 3 Ni": 1}, "contacts_of_bonding_length_between_copies": {"Si–Si": 23}}, "known_errors": ["Against 9 binding energies of H, O and small molecules on Ru, Rh and Ir, derived from measurements, the mean absolute error was 0.33 eV (29% of the mean size) in rev-vdW-DF2, 0.49 (43%) in r²SCAN+rVV10, 0.33 (29%) in optB88-vdW and 0.29 (25%) in RPBE. In rev-vdW-DF2, all of them were too strong. RPBE's error is mostly that of NH₃ and two alkanes, which it binds too weakly or not at all. In rev-vdW-DF2, 7 differences between them of over 0.2 eV (0.61 on average) were 25% off, and 100% had the right sign. So rev-vdW-DF2 missed our pass mark (0.2 eV and 25%, with differences under 50% off and 85% right in sign). Trends between faces are barely tested. No measured case had a halogen, a precursor or a large ligand, or was on Mo or a compound.", "That check is of clean faces. Among spectators only two values were checked, water's binding among O on Ru and CO's barrier to burning among O on Rh (with 0.44 of a layer, against the measured 0.5), and the mean absolute error was 0.18 eV (20% of the mean size) in rev-vdW-DF2, 0.33 (37%) in r²SCAN+rVV10, 0.18 (21%) in optB88-vdW and 0.27 (30%) in RPBE. These are too few for a pass.", "A lower arrangement may exist. A fragment that is no step's reactant has seldom had such a start.", "Of 161 random states and tops on covered faces, a search twice as long from another seed found one lower by over 0.1 eV for 29 (18%), by 1.12 eV at most, and only a higher one for 25. It found one for 1 of the 2 that had none.", "In 14 random cases with no spin in the narrower cells, VASP's r²SCAN+rVV10 gave the saddles' heights over their two ends within 0.008 eV of this program's on average (1.0% of their mean size), and 0.04 eV at worst."], "search": "The learned potential PET-MAD relaxed 112 starts, and then 96 changes to the lowest. Another learned potential relaxed the lowest again, with more starts. DFT relaxed 5 of the proposed structures.", "reaction": "cyclo[C(CHCH3)CHCHCHCH](g) → cyclo[C(CHCH3)CHCHCHCH]*", "its_energy_eV": {"covered": {"rev-vdW-DF2": -1.95, "r²SCAN+rVV10": -2.03, "optB88-vdW": -2.01, "RPBE": -0.68, "range": "1.35 eV, 81% of their mean size (0.08 eV without RPBE)", "signs": "agree"}, "clean": {"rev-vdW-DF2": -2.7, "r²SCAN+rVV10": -2.99, "optB88-vdW": -2.57, "RPBE": -1.12}}, "rise_from_the_clean_face_eV": {"rev-vdW-DF2": 0.75, "r²SCAN+rVV10": 0.96, "optB88-vdW": 0.56, "RPBE": 0.44, "range": "0.52 eV, 77% of their mean size (0.40 eV without RPBE)", "signs": "agree"}, "in_rev-vdW-DF2": {"bonded": "C to 1 Si (×2)", "bonded_on_the_clean_face": "C to 1 Ni (×5); C to 2 Ni", "bonds_to_the_slab_Å": {"C5–Si(l)": [1.98], "C14–Si(l)": [1.99]}, "own_bonds_Å": {"C1–C5": 1.53, "C5–C7": 1.49, "C7–C8": 1.38, "C8–C10": 1.44, "C10–C12": 1.37, "C7–C14": 1.5, "C12–C14": 1.48}, "bader_charge_e": -1.07, "bader_charges_e": {"C1": 0.03, "C5": -0.52, "C7": -0.06, "C8": -0.04, "C10": -0.03, "C12": -0.06, "C14": -0.54}, "work_function_eV": {"the_layer_alone": 4.84, "with_it": 4.64}, "structure_Å": "C1 0.00 0.00 4.44; H2 -0.81 -0.70 4.69; H3 -0.46 0.88 3.96; H4 0.46 0.33 5.39; C5 1.04 -0.64 3.53; H6 1.77 0.13 3.19; C7 1.76 -1.81 4.10; C8 1.38 -2.61 5.16; H9 0.50 -2.46 5.78; C10 2.33 -3.68 5.33; H11 2.27 -4.45 6.10; C12 3.30 -3.58 4.37; H13 4.16 -4.23 4.23; C14 2.96 -2.45 3.48; H15 3.78 -1.79 3.15; Si(l) 0.30 -1.45 1.88; Si(l) 2.07 -3.19 1.85"}, "run_times": ["a search for a fragment's layers with the learned potential PET-MAD (97 atoms): 3,870 s on 16 vCPUs (AMD EPYC).", "anneals by molecular dynamics, and relaxations with a learned potential, and not DFT (88 atoms): 92 s on one shared H100.", "relaxations with a learned potential, and not DFT, 2 runs (88 to 103 atoms): 1 to 30 s each on one shared H100.", "rev-vdW-DF2 relaxation of a slab in our DFT code, 10 runs (88 to 103 atoms): 44 to 284 s each on 16 vCPUs (AMD EPYC, Intel Xeon).", "rev-vdW-DF2 single point on a slab in our DFT code, with a search for lower electronic states, 4 runs (88 to 103 atoms): 26 to 366 s each on 16 vCPUs (AMD EPYC).", "a search for a fragment's poses with the learned potential PET-MAD (103 atoms): 949 s on 16 vCPUs (AMD EPYC).", "r²SCAN+rVV10 single point on a slab in our DFT code, with a search for lower electronic states, 2 runs (88 to 103 atoms): 171 to 242 s each on 16 vCPUs (AMD EPYC).", "optB88-vdW single point on a slab in our DFT code, with a search for lower electronic states, 2 runs (88 to 103 atoms): 59 to 98 s each on 16 vCPUs (AMD EPYC, Intel Xeon).", "RPBE single point on a slab in our DFT code, with a search for lower electronic states, 2 runs (88 to 103 atoms): 87 to 103 s each on 16 vCPUs (Intel Xeon).", "rev-vdW-DF2 force constants of an adsorbate by finite differences in our DFT code, 3 runs (103 atoms): 633 to 1,584 s each on 16 vCPUs (AMD EPYC, Intel Xeon)."]}